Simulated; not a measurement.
{"title": "A matched pair for the selective deposition of HfO₂: HfCl₄, with hexyne as the inhibitor, on Cu(111) and on TiO₂", "precursor": "HfCl₄ [hafnium tetrachloride]", "inhibitor": "hexyne [3-hexyne]", "co-reactant": "H₂O [water]", "series": ["Selective deposition: HfCl₄ [hafnium tetrachloride], after each inhibitor, on two surfaces. The first is bare Cu(111), and the second is amorphous TiO₂ with 4.1 OH per nm²", "Selective deposition: HfCl₄ [hafnium tetrachloride], after hexyne [3-hexyne], on two surfaces. The first is bare Cu(111), and the second is each member in turn"], "method": "Plane-wave PAW DFT, on periodic slabs. Learned potentials quenched any glass and proposed the poses and paths, and r²SCAN+rVV10 refined the lowest, so it gives the structures, bond lengths and charges. The other functionals' energies are single points on those structures, with hybrids only where the slab has a gap. A lower pose or path may exist, and only a few sorts of first reaction were searched. On a layer those were up to three sorts at what is left of the surface, and one attack on the inhibitor.", "known_errors": "Such calculations failed our test of whether they predict a measured selectivity. A kinetic rule, which we fixed beforehand, turned their energies into a call of growth on one surface, on the other, or with no selectivity. It was right for 22 of 50 published cases (44%), where always saying “no selectivity” is right for 25. Of the 25 selective cases it got 6 and had 3 backwards, and it called 9 of the other 25 selective. Where all the functionals agreed it was right for 19 of 38. On 24 further cases it got 11, as does that same guess. This tests the slabs, the energies and that rule together, and says nothing of any one energy's accuracy. The simpler comparisons of rates that are given here weren't tested themselves, and neither they nor the methods' agreement should be read as a forecast of whether or where a film grows. Each surface is one small, ideal patch, which is taken to stay as it is. A rate is that of the most reactive site that was found, however scarce, so a face with few such sites can seem as reactive as one with many. Steps, grain boundaries, dirt, later reactions, the precursor's decomposition in the gas and the growth of nuclei are left out, so a ratio of first steps' rates isn't a film's selectivity. This method's transition states missed our check against measurements: r²SCAN+rVV10 put 18 of 19, mostly of small molecules on silicon and metals, lower against the gas than experiments do, and was off by 0.38 eV on average (76% of their mean size, or 3.7 decades in a rate at 250 °C), and rev-vdW-DF2 by 0.30 eV (59%). A second check judged r²SCAN+rVV10's mean errors by pass marks that we fixed beforehand. Its measurements are mostly of small molecules, and its desorptions mostly of weakly bound ones, near 200 K. The 55 free-energy barriers to desorption from metals were 22% off, mostly too high, which passes, but is no better than guessing one value for all (rev-vdW-DF2 was 30% off, mostly too low, and misses). Without Au and Ag r²SCAN+rVV10's error is 32%, which would miss. The 31 on bare oxides and graphite were 18% off, which passes (rev-vdW-DF2 was 29% off, and misses). The 20 prefactors of desorption were 1.5 decades off, mostly too high, which only just passes, but is no better than guessing one value for all. The 16 free-energy barriers to a first reaction on metals were 26% off, mostly too low, which misses (rev-vdW-DF2 was 26% off, mostly too low, and misses). The 14 free-energy barriers to a layer's decomposition on metals were 51% off, mostly too high, which misses, and is no better than guessing one value for all (rev-vdW-DF2 was 50% off, and misses). The worst was four times too high, in a perfect layer that left its fragments no free site, and 3 more layers gave no value. The 10 chances that a precursor reacts at a collision were 4.2 decades off, too high in 8, which misses, and is no better than guessing one value for all (rev-vdW-DF2 was 4.0 decades off, too high in 8, and misses). About half of those references are our estimates from the dose that saturates a face, whereas the calculation is for its best site. The 12 chances that H₂ or CH₄ reacts at a collision with a metal were 1.6 decades off, too high in 12, which passes (rev-vdW-DF2 was 1.0 decades off, too high in 10, and passes). The 43 full layers' densities were 27% off, which misses. On metals the outcome was right for 42 of 43 molecules that react on heating, and 18 of 27 that leave whole, which misses. Another 5 of its slowest cases hadn't ended. No rate was checked for a precursor of Mo, Ru or Hf, on a native oxide, or for any precursor on a layer.", "definitions": "Energies are electronic ones, in eV, with no zero-point term. A binding energy, a top and a reaction energy count from the surface and the molecule apart, and are negative where they lie lower. A reaction's top is its highest saddle, or what stands in for one, and its products may lie higher still. Its barrier is that top above the whole molecule's bound state, as it's given. No barrier was searched between that state and the gas or a path's start, so the desorption barrier is taken as the binding's size. A reaction's values are those of the site where its path was followed, and its product may lie lower at another. A table of the fastest reaction's rates takes each method's own fastest at each temperature. But on a layer each reaction's way in from the gas was followed too, and gives the top where it's the harder step. A layer's loss counts from the intact layer, with any co-reactant apart. It's that of one of the better-held molecules, so a weaker one may go sooner, and the last ones later. A method that has no value for it is given r²SCAN+rVV10's in the fates. Those and the uptakes are a freshly dosed layer's, before any co-reactant. A star marks what is bound to the surface, and ·H a molecule or ligand that has taken up a hydrogen.", "rates": {"about": "Rates are by transition-state theory, from each named method's energies on r²SCAN+rVV10's structures, with a value for each temperature. The spread is the range of the methods' logarithms. rev-vdW-DF2 and optB88-vdW are close kin, so their agreement shows little. Gases are ideal, with their translation, rigid rotation, symmetry number and spin. Calculated vibrations are r²SCAN+rVV10's harmonic ones, of the whole molecule and of the surface's light atoms that it engages. A small imaginary one counts as real, and any under 50 cm⁻¹ is raised to that. Vibrations from the clean face are r²SCAN+rVV10's harmonic ones for the same sort of state without the inhibitor, so they leave out any entropy that crowding takes. Estimated vibrations come from a rule of ours, which turns a gas's rigid motions into soft vibrations and is fitted to calculated ones, so their prefactors are only typical ones. On 919 calculated states, most of them outside that fit, it misses the free energy's thermal part by 12% on average (about 13-fold in a rate at 280 °C), and by far more with bulky ligands, so it's shifted to match a like calculated state where there is one. Every site is taken to cover 0.2 nm², to match the calculated one, to ignore its neighbours and to trap each molecule that strikes it while it's empty. Desorption follows from that by detailed balance. “At once” marks a constant over kT/h, about 10¹³ s⁻¹, where this theory fails and no spread is given. A reaction's rate is how fast an unreacted site is converted for good, if that were its only reaction. A product can fall back until its by-product leaves, or until a further step uses it up, which is assumed to take a second. Only the time that a site spends unreacted is counted, unless a reaction's note says otherwise, so a rate can exceed that step's. A layer's group that leaves as a molecule counts as lost only once it's in the gas. An H atom that splits off an arriving molecule on a metal is assumed not to return. The rate includes the wait for a molecule, so it can't exceed the collisions, and methods that all reach that limit may still differ on the barrier. Tunnelling, other conformers and a weakly bound molecule's free gliding are left out, so the spread isn't the whole error. These are single steps on an ideal face, and not rates of growth.", "celsius": [150, 250, 350], "pressures_Pa": {"precursor": 10, "inhibitor": 100, "co-reactant": 100}}, "surfaces": {"Cu(111)": {"is": "bare Cu(111)", "work_function_eV": {"r²SCAN+rVV10": 4.93}}, "TiO₂": {"is": "amorphous TiO₂ with 4.1 OH per nm²", "note": "This is one patch of 1.5 nm² of one glass, whose sites differ from each other and from other patches'. It has a hollow about 5 Å deep. In r²SCAN+rVV10 its three water molecules gain 1.35, 1.05 and 0.44 eV in turn, so the last is too weakly bound to stay even in moist air, and the second would probably desorb in a hot, dry reactor.", "slab's_band_edges_from_the_vacuum_eV": {"r²SCAN+rVV10": {"highest_filled": -7.82, "lowest_empty": -4.6}, "HSE06-D3(BJ)": {"highest_filled": -8.55, "lowest_empty": -4.15}}}}, "precursor_on_the_clean_surfaces": {"Cu(111)": {"cell": "0.88 nm², 64 atoms before the gas, 4×4 k-points and 510 eV", "whole_molecule": {"shortest_distances_Å": {"its Hf to the face's Cu": 2.51, "its Cl to the face's Cu": 2.43}, "its_most_stretched_bond": "Hf–Cl, by 8%", "bader_charge_of_the_bound_molecule_e": -0.3, "binding_energy_eV": {"r²SCAN+rVV10": -1.24, "rev-vdW-DF2": -0.72, "optB88-vdW": -0.78, "spread": "0.52 eV (42%)"}, "vibrations": "calculated", "desorption": {"log10_prefactor_per_second_at_250_C": 16.5, "log10_rate_constant_per_second": {"r²SCAN+rVV10": [3.0, 5.6, 7.4], "rev-vdW-DF2": [9.2, 10.6, 11.6], "optB88-vdW": [8.5, 10.1, 11.1], "spread": [6.2, 5.0, 4.2]}}}, "fastest_reaction_by_r²SCAN+rVV10_at_250_C": {"equation": "HfCl₄ → HfCl₃* + Cl*", "doubts": ["Some of these results are doubtful; see the notes after them."], "sort": "scission of its Hf–Cl bond", "lengths_at_its_top_Å": {"Hf–Cl, parting": 2.95}, "bader_charge_of_the_gas's_atoms_at_its_end_e": -0.21, "barrier_eV": {"r²SCAN+rVV10": 0.13, "rev-vdW-DF2": 0.08, "optB88-vdW": 0.08, "spread": "0.05 eV (38%)"}, "top_eV": {"r²SCAN+rVV10": -1.11, "rev-vdW-DF2": -0.64, "optB88-vdW": -0.7, "spread": "0.47 eV (42%)"}, "reaction_energy_eV": {"r²SCAN+rVV10": -1.19, "rev-vdW-DF2": -0.71, "optB88-vdW": -0.77, "spread": "0.48 eV (40%)"}, "vibrations": "calculated", "log10_prefactor_per_second_at_250_C": 12.8, "notes_on_the_results": {"doubts": ["By r²SCAN+rVV10 at 250 °C its product mostly falls back, so its rate rests on the assumed further step, and would be higher if that is quicker, as when its parts move apart on the metal or one of them desorbs."]}}, "log10_rate_of_the_fastest_reaction_per_site_per_second": {"r²SCAN+rVV10": [0.0, -1.4, -3.1], "rev-vdW-DF2": [-4.6, -6.1, -7.0], "optB88-vdW": [-3.9, -5.5, -6.5], "spread": [4.6, 4.7, 3.9]}}, "TiO₂": {"cell": "1.46 nm², 117 atoms before the gas, 1×1 k-points and 540 eV", "whole_molecule": {"shortest_distances_Å": {"its Hf to the face's O": 2.14, "its Cl to the face's Ti": 2.54}, "its_most_stretched_bond": "Hf–Cl, by 15%", "bader_charge_of_the_bound_molecule_e": -0.06, "binding_energy_eV": {"r²SCAN+rVV10": -2.11, "rev-vdW-DF2": -1.74, "optB88-vdW": -1.96, "HSE06-D3(BJ)": -2.34, "ωB97M-V": -2.22, "spread": "0.60 eV (28%)"}, "vibrations": "calculated", "desorption": {"log10_prefactor_per_second_at_250_C": 17.7, "log10_rate_constant_per_second": {"r²SCAN+rVV10": [-6.1, -1.5, 1.5], "rev-vdW-DF2": [-1.6, 2.1, 4.6], "optB88-vdW": [-4.2, 0.0, 2.8], "HSE06-D3(BJ)": [-8.8, -3.7, -0.3], "ωB97M-V": [-7.3, -2.5, 0.7], "spread": [7.2, 5.8, 4.9]}}}, "fastest_reaction_by_r²SCAN+rVV10_at_250_C": {"equation": "O–H* + HfCl₄ → O–HfCl₃* + HCl", "sort": "exchange of its Cl with the face's O–H", "lengths_at_its_top_Å": {"O–H, parting": 1.42, "H–Cl, forming": 1.43, "Hf–O, forming": 2.1}, "barrier_eV": {"r²SCAN+rVV10": 0.64, "rev-vdW-DF2": 0.56, "optB88-vdW": 0.57, "HSE06-D3(BJ)": 0.67, "ωB97M-V": 0.78, "spread": "0.22 eV (34%)"}, "top_eV": {"r²SCAN+rVV10": -1.47, "rev-vdW-DF2": -1.17, "optB88-vdW": -1.38, "HSE06-D3(BJ)": -1.67, "ωB97M-V": -1.44, "spread": "0.50 eV (34%)"}, "reaction_energy_with_the_by_product_in_the_gas_eV": {"r²SCAN+rVV10": -1.1, "rev-vdW-DF2": -0.93, "optB88-vdW": -1.07, "HSE06-D3(BJ)": -1.35, "ωB97M-V": -1.19, "spread": "0.42 eV (38%)"}, "desorption_barrier_of_the_by_product_eV": {"r²SCAN+rVV10": 0.54, "rev-vdW-DF2": 0.43, "optB88-vdW": 0.53, "HSE06-D3(BJ)": 0.5, "ωB97M-V": 0.54, "spread": "0.11 eV (20%)"}, "vibrations": "calculated and estimated", "log10_prefactor_per_second_at_250_C": 13.0}, "log10_rate_of_the_fastest_reaction_per_site_per_second": {"r²SCAN+rVV10": [4.1, 4.1, 4.1], "rev-vdW-DF2": [4.2, 4.1, 4.1], "optB88-vdW": [4.2, 4.1, 4.1], "HSE06-D3(BJ)": [4.1, 4.1, 4.1], "ωB97M-V": [4.1, 4.1, 4.1], "spread": [0.1, 0.0, 0.0]}, "other_reactions": [{"equation": "HfCl₄ → HfCl₃* + Cl*", "r²SCAN+rVV10": {"reaction_energy_eV": -1.79}, "notes_on_the_results": {"doubts": ["At 250 °C its product mostly falls back."]}}]}}, "inhibitor_on_the_clean_surfaces": {"Cu(111)": {"cell": "0.88 nm², 64 atoms before the gas, 4×4 k-points and 510 eV", "whole_molecule": {"shortest_distances_Å": {"its C to the face's Cu": 2.06}, "its_most_stretched_bond": "C–C, by 14%", "bader_charge_of_the_bound_molecule_e": -0.64, "binding_energy_eV": {"r²SCAN+rVV10": -1.9, "rev-vdW-DF2": -1.41, "optB88-vdW": -1.36, "spread": "0.54 eV (28%)"}, "vibrations": "calculated", "desorption": {"log10_prefactor_per_second_at_250_C": 18.7, "log10_rate_constant_per_second": {"r²SCAN+rVV10": [-3.5, 0.7, 3.6], "rev-vdW-DF2": [2.3, 5.4, 7.5], "optB88-vdW": [3.0, 6.0, 8.0], "spread": [6.5, 5.3, 4.4]}}}, "fastest_reaction_by_r²SCAN+rVV10_at_250_C": {"equation": "hexyne → C₆H₉* + H*, by C–H scission", "doubts": ["Some of these results are doubtful; see the notes after them."], "sort": "scission of one of its C–H bonds", "lengths_at_its_top_Å": {"C–H, parting": 1.68}, "bader_charge_of_the_gas's_atoms_at_its_end_e": -0.85, "barrier_eV": {"r²SCAN+rVV10": 1.2, "rev-vdW-DF2": 1.21, "optB88-vdW": 1.3, "spread": "0.10 eV (8%)"}, "top_eV": {"r²SCAN+rVV10": -0.71, "rev-vdW-DF2": -0.2, "optB88-vdW": -0.06, "spread": "0.65 eV (92%)"}, "vibrations": "calculated", "log10_prefactor_per_second_at_250_C": 13.7, "notes_on_the_results": {"doubts": ["By r²SCAN+rVV10 at 250 °C its H could return within a second, so its rate holds only if that H is carried off.", "Its reaction energy is that of a lower form of the product, to which no way was calculated."]}}, "log10_rate_of_the_fastest_reaction_per_site_per_second": {"r²SCAN+rVV10": [1.2, 3.6, 5.0], "rev-vdW-DF2": [1.0, 3.1, 2.9], "optB88-vdW": [0.0, 1.9, 1.7], "spread": [1.2, 1.7, 3.3]}}}, "inhibitor_layers": {"Cu(111)": {"form": "a layer of C₆H₉ from hexyne, held by C–Cu bonds (hexyne → C₆H₉* + ½ H₂)", "molecules_in_the_cell": 4, "molecules_per_nm2": 2.7, "height_Å": 4.5, "bonds_to_the_face": {"C–Cu": {"for_each_molecule": 7.0, "mean_Å": 2.12}}, "share_of_the_face_hidden_from_above": 0.88, "widest_opening_from_above_Å": 2.2, "widest_opening_with_one_missing_Å": 3.4, "energy_of_adding_the_first_eV": {"r²SCAN+rVV10": -0.95, "rev-vdW-DF2": -0.55, "optB88-vdW": -0.5, "spread": "0.45 eV (47%)"}, "loss_by_H₂O": {"equation": "C₆H₉* + H₂O → hexyne + OH*", "doubts": ["Some of these results are doubtful; see the notes after them."], "top_eV": {"r²SCAN+rVV10": 0.21, "rev-vdW-DF2": 0.33, "optB88-vdW": 0.29, "spread": "0.12 eV (57%)"}, "reaction_energy_with_the_by_product_in_the_gas_eV": {"r²SCAN+rVV10": 0.67, "rev-vdW-DF2": 0.56, "optB88-vdW": 0.51, "spread": "0.16 eV (24%)"}, "vibrations": "calculated", "log10_rate_per_molecule_per_second": {"r²SCAN+rVV10": [-1.1, -0.1, 0.2], "rev-vdW-DF2": [-1.7, -1.1, -0.7], "optB88-vdW": [-1.3, -0.7, -0.4], "spread": [0.6, 1.0, 0.9]}, "notes_on_the_results": {"doubts": ["A stretch of its way has no located saddle, and a higher one may lie there.", "The layer is crowded, in that its weakest molecule gains 0.4 eV less than a lone one in r²SCAN+rVV10. Any one molecule's loss can relieve that, so a fast loss may only thin the layer."]}}}, "TiO₂": {"form": "a layer of C₆H₁₁ from hexyne, held by C–O bonds, in place of some of the face's H (hexyne + H* → C₆H₁₁*)", "molecules_in_the_cell": 4, "molecules_per_nm2": 2.7, "height_Å": 3.6, "bonds_to_the_face": {"C–O": {"for_each_molecule": 1.0, "mean_Å": 1.36}, "C–Ti": {"for_each_molecule": 0.5, "mean_Å": 2.56}}, "share_of_the_face_hidden_from_above": 0.89, "widest_opening_from_above_Å": 1.6, "widest_opening_with_one_missing_Å": 5.2, "face's_protons_left_in_the_cell": {"O–H": 2}, "energy_of_adding_the_first_eV": {"r²SCAN+rVV10": -1.95, "rev-vdW-DF2": -1.87, "optB88-vdW": -2.06, "HSE06-D3(BJ)": -2.12, "ωB97M-V": -1.82, "spread": "0.30 eV (15%)"}, "loss_by_heat": {"equation": "C₆H₁₁O* + H* → C₆H₁₂O", "doubts": ["The C₆H₁₂O that leaves is the enol. The ketone wasn't searched, and may leave sooner.", "Some of these results are doubtful; see the notes after them."], "top_eV": {"r²SCAN+rVV10": 0.81, "rev-vdW-DF2": 0.79, "optB88-vdW": 0.78, "HSE06-D3(BJ)": 0.95, "ωB97M-V": 0.87, "spread": "0.17 eV (21%)"}, "note": "In r²SCAN+rVV10 its top is crossed far faster than this, and the rate is set by the escape of what leaves.", "reaction_energy_with_the_by_product_adsorbed_eV": {"r²SCAN+rVV10": 0.69, "rev-vdW-DF2": 0.69, "optB88-vdW": 0.66, "HSE06-D3(BJ)": 0.75, "ωB97M-V": 0.62, "spread": "0.13 eV (19%)"}, "reaction_energy_with_the_by_product_in_the_gas_eV": {"r²SCAN+rVV10": 2.08, "rev-vdW-DF2": 1.93, "optB88-vdW": 2.29, "HSE06-D3(BJ)": 2.23, "ωB97M-V": 2.22, "spread": "0.36 eV (17%)"}, "vibrations": "calculated", "log10_rate_per_molecule_per_second": {"r²SCAN+rVV10": [-4.7, -0.1, 3.0], "rev-vdW-DF2": [-3.0, 1.3, 4.1], "optB88-vdW": [-7.2, -2.2, 1.2], "HSE06-D3(BJ)": [-6.5, -1.6, 1.7], "ωB97M-V": [-6.3, -1.5, 1.8], "spread": [4.2, 3.5, 2.9]}, "notes_on_the_results": {"doubts": ["The step C₆H₁₁O* + H* → C₆H₁₂O uses up a cell's 2 remaining acidic H, so by itself it can take at most 2 of its 4 molecules, and only thins the layer.", "The layer is crowded, in that its weakest molecule gains 0.5 eV less than a lone one in r²SCAN+rVV10. Any one molecule's loss can relieve that, so a fast loss may only thin the layer."]}}, "loss_by_H₂O": {"equation": "C₆H₁₁O* + H₂O → C₆H₁₂O + OH*", "doubts": ["The C₆H₁₂O that leaves is the enol. The ketone wasn't searched, and may leave sooner.", "Some of these results are doubtful; see the notes after them."], "top_eV": {"r²SCAN+rVV10": 0.02, "rev-vdW-DF2": 0.17, "optB88-vdW": 0.14, "HSE06-D3(BJ)": 0.21, "ωB97M-V": 0.14, "spread": "0.19 eV"}, "reaction_energy_with_the_by_product_in_the_gas_eV": {"r²SCAN+rVV10": 0.43, "rev-vdW-DF2": 0.45, "optB88-vdW": 0.7, "HSE06-D3(BJ)": 0.56, "ωB97M-V": 0.49, "spread": "0.27 eV (63%)"}, "vibrations": "calculated", "log10_rate_per_molecule_per_second": {"r²SCAN+rVV10": [1.3, 1.3, 1.4], "rev-vdW-DF2": [-0.4, -0.1, 0.2], "optB88-vdW": [-1.1, 0.1, 0.4], "HSE06-D3(BJ)": [-0.9, -0.4, -0.1], "ωB97M-V": [-0.1, 0.2, 0.4], "spread": [2.4, 1.7, 1.5]}, "notes_on_the_results": {"doubts": ["The layer is crowded, in that its weakest molecule gains 0.5 eV less than a lone one in r²SCAN+rVV10. Any one molecule's loss can relieve that, so a fast loss may only thin the layer."]}}}}, "precursor_on_a_full_layer": {"Cu(111)": {"note": "These take the layer as given, though r²SCAN+rVV10 doesn't show it to stay at 150 °C.", "cell": "1.48 nm², with 168 atoms in the slab and its layer, 2×2 k-points and a cutoff of 510 eV", "doubts": ["Some of these results are doubtful; see the notes after them."], "not_searched": ["No attack on the inhibitor was searched, since none of the usual sorts suits it and this precursor."], "whole_molecule": {"shortest_distances_Å": {"its Cl to the face's Cu": 2.57, "its Hf to an inhibitor's C": 2.31}, "height_of_its_Hf_above_the_undisturbed_layer's_highest_heavy_atom_Å": 0.2, "bader_charge_of_the_bound_molecule_e": -0.2, "binding_energy_eV": {"r²SCAN+rVV10": -0.96, "rev-vdW-DF2": -0.65, "optB88-vdW": -0.9, "spread": "0.31 eV (32%)"}, "vibrations": "estimated", "desorption": {"log10_prefactor_per_second_at_250_C": 16.8, "log10_rate_constant_per_second": {"r²SCAN+rVV10": [6.1, 8.2, 9.5], "rev-vdW-DF2": [9.8, 11.2, 12.1], "optB88-vdW": [6.9, 8.8, 10.1], "spread": [3.7, 3.0, 2.6]}}}, "fastest_reaction_by_r²SCAN+rVV10_at_250_C": {"equation": "HfCl₄ → HfCl₃* + Cl*", "doubts": ["Some of these results are doubtful; see the notes after them."], "sort": "scission of its Hf–Cl bond", "lengths_at_its_top_Å": {"Hf–Cl, parting": 3.48}, "barrier_eV": {"r²SCAN+rVV10": 0.41, "rev-vdW-DF2": 0.41, "optB88-vdW": 0.45, "spread": "0.04 eV (10%)"}, "top_eV": {"r²SCAN+rVV10": -0.56, "rev-vdW-DF2": -0.24, "optB88-vdW": -0.44, "spread": "0.32 eV (57%)"}, "reaction_energy_eV": {"r²SCAN+rVV10": -0.68, "rev-vdW-DF2": -0.35, "optB88-vdW": -0.53, "spread": "0.33 eV (49%)"}, "vibrations": "from the clean face and estimated", "log10_prefactor_per_second_at_250_C": 13.1, "notes_on_the_results": {"doubts": ["By r²SCAN+rVV10 at 250 °C its product mostly falls back, so its rate rests on the assumed further step, and would be higher if that is quicker.", "The search moved inhibitors by up to 1.9 Å across the face, and the energies include that. No barrier to those moves was calculated, so the layer may block more than this shows."]}}, "log10_rate_of_the_fastest_reaction_per_site_per_second": {"r²SCAN+rVV10": [-5.0, -6.4, -7.3], "rev-vdW-DF2": [-8.9, -9.6, -9.9], "optB88-vdW": [-6.8, -7.8, -8.5], "spread": [3.9, 3.2, 2.6]}, "notes_on_the_results": {"doubts": ["The search moved inhibitors by up to 1.9 Å across the face, and the energies include that. No barrier to those moves was calculated, so the layer may block more than this shows."]}}, "TiO₂": {"note": "These take the layer as given, though r²SCAN+rVV10 doesn't show it to stay at 250 or 350 °C.", "cell": "1.46 nm², with 181 atoms in the slab and its layer, 1×1 k-points and a cutoff of 540 eV", "not_searched": ["The clean face's reaction HfCl₄ → HfCl₃* + Cl* wasn't searched here."], "whole_molecule": {"shortest_distances_Å": {"its Cl to the face's Ti": 2.56, "its Hf to the face's O": 2.15}, "height_of_its_Hf_above_the_undisturbed_layer's_highest_heavy_atom_Å": -2.5, "bader_charge_of_the_bound_molecule_e": -0.09, "binding_energy_eV": {"r²SCAN+rVV10": -1.92, "rev-vdW-DF2": -1.58, "optB88-vdW": -1.84, "HSE06-D3(BJ)": -2.11, "spread": "0.53 eV (28%)"}, "vibrations": "estimated", "desorption": {"log10_prefactor_per_second_at_250_C": 17.8, "log10_rate_constant_per_second": {"r²SCAN+rVV10": [-5.1, -0.7, 2.3], "rev-vdW-DF2": [-1.0, 2.6, 5.1], "optB88-vdW": [-4.0, 0.2, 3.0], "HSE06-D3(BJ)": [-7.3, -2.5, 0.7], "spread": [6.3, 5.1, 4.4]}}}, "log10_rate_of_the_fastest_reaction_per_site_per_second": {"r²SCAN+rVV10": [-1.8, 1.5, 3.6], "rev-vdW-DF2": [1.1, 3.6, 4.0], "optB88-vdW": [0.1, 3.0, 4.0], "HSE06-D3(BJ)": [-1.5, 1.8, 3.7], "spread": [2.9, 2.1, 0.4]}, "other_reactions": [{"equation": "O–[C₆H₁₁]* + HfCl₄ → O–HfCl₃* + [C₆H₁₁]Cl, where the inhibitor's group is in square brackets", "doubts": ["Some of these results are doubtful; see the notes after them."], "r²SCAN+rVV10": {"reaction_energy_with_the_by_product_in_the_gas_eV": -0.42}, "notes_on_the_results": {"doubts": ["Its saddle wasn't followed down to the reactants and the products."]}}]}}, "precursor_on_a_layer_with_one_molecule_missing": {"Cu(111)": "Its search failed, or found no lasting reaction though the full layer's did, so no value is given.", "TiO₂": {"note": "These take the layer as given, though r²SCAN+rVV10 doesn't show it to stay at 250 or 350 °C.", "cell": "1.46 nm², with 165 atoms in the slab and its layer, 1×1 k-points and a cutoff of 540 eV", "not_searched": ["The clean face's reaction HfCl₄ → HfCl₃* + Cl* wasn't searched here."], "whole_molecule": {"shortest_distances_Å": {"its Cl to the face's Ti": 2.66, "its Hf to the face's O": 2.13}, "height_of_its_Hf_above_the_undisturbed_layer's_highest_heavy_atom_Å": -2.6, "bader_charge_of_the_bound_molecule_e": -0.09, "binding_energy_eV": {"r²SCAN+rVV10": -2.24, "rev-vdW-DF2": -1.9, "optB88-vdW": -2.16, "HSE06-D3(BJ)": -2.42, "spread": "0.52 eV (23%)"}, "vibrations": "estimated", "desorption": {"log10_prefactor_per_second_at_250_C": 16.8, "log10_rate_constant_per_second": {"r²SCAN+rVV10": [-10.1, -4.9, -1.4], "rev-vdW-DF2": [-6.0, -1.6, 1.3], "optB88-vdW": [-9.0, -4.1, -0.7], "HSE06-D3(BJ)": [-12.2, -6.7, -2.9], "spread": [6.2, 5.1, 4.2]}}}, "fastest_reaction_by_r²SCAN+rVV10_at_250_C": {"equation": "O–H* + HfCl₄ → O–HfCl₃* + HCl", "doubts": ["Some of these results are doubtful; see the notes after them."], "sort": "exchange of its Cl with the face's O–H", "lengths_at_its_top_Å": {"O–H, parting": 1.34, "H–Cl, forming": 1.45, "Hf–O, forming": 2.12}, "barrier_eV": {"r²SCAN+rVV10": 0.99, "rev-vdW-DF2": 0.84, "optB88-vdW": 0.85, "HSE06-D3(BJ)": 1.07, "spread": "0.23 eV (23%)"}, "top_eV": {"r²SCAN+rVV10": -1.25, "rev-vdW-DF2": -1.06, "optB88-vdW": -1.3, "HSE06-D3(BJ)": -1.35, "spread": "0.29 eV (23%)"}, "reaction_energy_with_the_by_product_in_the_gas_eV": {"r²SCAN+rVV10": -0.8, "rev-vdW-DF2": -0.71, "optB88-vdW": -0.89, "HSE06-D3(BJ)": -1.0, "spread": "0.29 eV (36%)"}, "desorption_barrier_of_the_by_product_eV": {"r²SCAN+rVV10": 0.47, "rev-vdW-DF2": 0.38, "optB88-vdW": 0.46, "HSE06-D3(BJ)": 0.39, "spread": "0.09 eV (19%)"}, "vibrations": "calculated and estimated", "log10_prefactor_per_second_at_250_C": 13.1, "notes_on_the_results": {"doubts": ["Its saddle wasn't followed down to the reactants and the products.", "Other bonds changed too, or an inhibitor was pushed up, and the energies include that."]}}, "log10_rate_of_the_fastest_reaction_per_site_per_second": {"r²SCAN+rVV10": [-1.8, 1.4, 3.4], "rev-vdW-DF2": [1.1, 3.6, 4.0], "optB88-vdW": [0.3, 3.0, 4.0], "HSE06-D3(BJ)": [-1.5, 1.5, 3.4], "spread": [2.9, 2.2, 0.6]}}}, "comparison": {"about": "These are calculated steps on ideal slabs, and no forecast of whether or where a film grows, even where the methods agree. A rule that we built on such steps called 22 of 50 published cases of selective deposition rightly (44%), where always saying “no selectivity” gets 25. What follows comes from the same states as the rates above. The precursor's uptake is how often an empty site gains it for at least a second. Where the bound molecule stays that long, every collision is assumed to count, less any that a calculated saddle before that state turns back. Otherwise it's the collisions times the chance of its likeliest reaction that leaves its central atom there. It has a range where a product can fall back or carry that atom off, or where the whole molecule, if it ignored its neighbours, would fill most sites but leaves within a second, as the further step that uses that state up takes a second or no time. Where r²SCAN+rVV10 has a by-product leave within that second, its calculated exit is the further step, and gives no range. By our own criterion the inhibitor stays where a lone molecule takes the layer's form within 100 s at 100 Pa, and then can't return to the gas within a second. A form that loses an H to a metal, or an acidic one to a bare metallic nitride's N or a metal's adsorbed O (whose hop to the metal is assumed), stays instead unless it's over 0.2 eV uphill in free energy, with that H adsorbed or gone as H₂ at 0.1 Pa, and always where we lack the H's energy. The layer is then taken to be complete, unless heat removes one of its molecules, or takes one over the top of a scission on a metal (other than a β hydrogen's), within a second, which may only thin it, and the precursor then has no rate. Nor has it where a form that wouldn't last crosses such a top, or loses one of two fragments other than H, sooner than it returns to the gas. Otherwise, where no form stays the surface is taken to be clean, though a few molecules may still break there, and where only another form does, whose layer wasn't calculated, the precursor has no rate. A layer is full by our own cut-off on what a further molecule gains, and a missing molecule's site is as it was before the inhibitor came. Further bonds, cross-links and reactions of a molecule's leftover ligands are left out, and only a few sorts of loss were searched. A form that has given off a by-product is assumed not to return, though on a hydroxylated oxide it might, by taking a neighbouring OH's proton.", "the_inhibitor's_fate": {"Cu(111)": {"note": "These leave out its decomposition, which has no calculated rate.", "r²SCAN+rVV10": ["stays in another form", "stays unless it decomposes", "stays unless it decomposes"], "rev-vdW-DF2": ["stays but may not fill its layer", "stays but may not fill its layer", "stays only if its by-product can't return"], "optB88-vdW": ["stays but may not fill its layer", "stays only if its by-product can't return", "stays only if its by-product can't return"]}, "TiO₂": {"r²SCAN+rVV10": ["stays", "has no known fate (its layer's energies and a lone molecule's disagree)", "has no known fate (its layer's energies and a lone molecule's disagree)"], "rev-vdW-DF2": ["has no known fate (its layer's energies and a lone molecule's disagree)", "has no known fate (its layer's energies and a lone molecule's disagree)", "has no known fate (its layer's energies and a lone molecule's disagree)"], "optB88-vdW": ["has no known fate (its layer's energies and a lone molecule's disagree)", "has no known fate (its layer's energies and a lone molecule's disagree)", "has no known fate (its layer's energies and a lone molecule's disagree)"], "HSE06-D3(BJ)": ["stays", "stays", "has no known fate (its layer's energies and a lone molecule's disagree)"], "ωB97M-V": ["reacts too slowly to stay", "doesn't stay by the paths that were found", "doesn't stay by the paths that were found"]}}, "log10_of_the_precursor's_uptake_on_Cu(111)_over_that_on_TiO₂": {"without the inhibitor": {"r²SCAN+rVV10": ["-3.0 to 0.0", "-5.5 to 0.0", "-7.2 to 0.0"], "rev-vdW-DF2": ["-8.8 to 0.0", "-10.2 to 0.0", "-11.1 to -0.1"], "optB88-vdW": ["-8.1 to 0.0", "-9.6 to 0.0", "-10.6 to 0.0"], "spread": [5.8, 4.7, 3.9]}}, "at_250_C": {"the inhibitor": "By r²SCAN+rVV10, on Cu(111) the inhibitor stays unless it decomposes, and on TiO₂ it has no known fate (its layer's energies and a lone molecule's disagree). On Cu(111) the layer's form lasts only if the H that it loses is carried off. On Cu(111) H₂O removes a better-held molecule of the layer in very roughly 10^0 s (C₆H₉* + H₂O → hexyne + OH*, +0.7 eV), which may only thin it, as it's crowded. What that leaves can differ from the calculated gap. On Cu(111) no rate is given for the layer's loss by heat. By HSE06-D3(BJ), on TiO₂ it stays. By ωB97M-V, on TiO₂ it doesn't stay by the paths that were found.", "without the inhibitor": "By r²SCAN+rVV10, on Cu(111) the precursor is taken up by reacting (HfCl₄ → HfCl₃* + Cl*), at about 10^-1 s⁻¹, or at about 10^4 s⁻¹ if that product, which can fall back, is used up at once. On TiO₂ the precursor binds by 2.1 eV and stays, and is assumed to be taken up at every collision, which is an upper limit, as any barrier on its way in is left out. Its calculated uptake is left undecided between the two by all 3 methods."}}}